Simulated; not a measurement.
{"formula": "Hf3N4", "space_group": "I-43d", "property": "relaxed structure and ground state", "method": {"name": "r²SCANh", "program": "dft", "in_general": "The crystal is relaxed with density functional theory in a plane-wave PAW code, using r²SCANh, a hybrid of r²SCAN with a tenth of exact exchange, with spin. DFT starts from a learned potential's guess (PET-MAD or PET-OMat) where that lies near the starting structure, and from the starting structure too where the guess goes far. A few collinear magnetic orders are tried wherever a moment survives, and the relaxation keeps the starting symmetry unless such an order lowers it. All this is at 0 K, for perfectly ordered crystals, without zero-point energy, spin–orbit coupling, a Hubbard U or long-range dispersion forces. Here r²SCAN relaxes each crystal first and searches its magnetic orders. r²SCANh then relaxes it again on a coarser k-mesh, and its energy is corrected to the usual mesh by the change that r²SCAN shows between the two. That leaves an error of about 2 meV per atom in an insulator, and up to 20 in a metal. Where both functionals give a crystal no moments and a gap of over 0.15 eV, and r²SCAN shows that the coarser mesh displaces its structure, that is corrected in the same way."}, "structure": {"cell": {"a": 6.7}, "sites": [["Hf", "12a", 0.375, 0, 0.25], ["N", "16c", 0.0648, 0.0648, 0.0648]], "relaxed_in": "r²SCANh", "starting_structure": "a measured one from the Crystallography Open Database", "before_relaxation": {"space_group": "I-43d", "cell": {"a": 6.701}, "sites": [["Hf", "12a", 0.375, 0, 0.25], ["N", "16c", 0.063, 0.063, 0.063]]}}, "values": {"volume_Å3_per_atom": 10.74, "density_g_per_cm3": 13.06, "formation_energy_eV_per_atom": -1.808, "band_gap_eV": 1.96, "least_direct_gap_eV": 1.96, "magnetic_order": "none"}, "measured": ["Measured at an unlisted temperature: a = 6.701 Å (Zerr et al., Nature Materials, 2003; COD 1533300). That crystal was made under high pressure. The relaxed volume is the same. In the measured cell, the relaxed fractional coordinates put every atom within 0.03 Å of its measured place."], "notes_on_the_results": {"notes": ["Relaxed Hf₃N₄: space group I-43d, 14 atoms in the primitive cell, 10.74 Å³ per atom, 13.06 g/cm³", "Neighbours: Hf has 8 N (4 at 2.19 and 4 at 2.46 Å) and 12 Hf (8 at 3.13 and 4 at 3.75 Å). N has 6 Hf (3 at 2.19 and 3 at 2.46 Å).", "Formation energy: −1.808 eV per atom, from hcp Hf (space group P6_3/mmc) and N₂ molecules.", "Magnetism: no moments.", "r²SCAN had relaxed the crystal to 10.78 Å³ per atom.", "Band gap (r²SCANh): 1.96 eV, direct, at Γ. On this structure r²SCAN's gap is 1.35 eV, and direct."]}, "run_times": {"this_calculation": ["r²SCAN single point, 4 runs (14 atoms): from 7 s (32 k-points) to 12 s (256 k-points) on 4 vCPUs (Intel Xeon), summing to 38 s.", "r²SCAN relaxation (14 atoms, 4×4×4 k-mesh, 4 steps): 6 s on 4 vCPUs (Intel Xeon).", "r²SCANh relaxation (14 atoms, 32 k-points, 5 steps): 1.7 min on 16 vCPUs (Intel Xeon).", "r²SCAN single point with band energies, 2 runs (14 atoms, 4×4×4 k-mesh): 5 s (bands at 2 k-points) and 11 s (bands at 32 k-points) on 4 vCPUs (Intel Xeon).", "r²SCANh single point with band energies (14 atoms, 5×5×5 k-mesh, bands at 1 k-point): 44 s on 16 vCPUs (AMD EPYC).", "Together these used 43 vCPU-minutes."]}}